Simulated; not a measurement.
{"formula": "Sr2PtGa3", "space_group": "Pmm2", "property": "relaxed structure and formation energy", "method": {"name": "r²SCAN", "program": "our DFT code", "known_error": "On alloys and other crystals with few anions or none in our tests, it missed measured formation enthalpies by 0.05 eV per atom and volumes by 1.5% on average. Its competing phases and elements may have used any of our builds. Put on one zero, their energies agreed within 0.13 meV per atom in nine of ten, but about one magnetic run in fifty ended in another state."}, "notes": ["A learned potential took the relaxation's first steps, and DFT finished it. No distortion of lower symmetry was looked for, except any that an order of spins or orbitals brings, so the crystal may be unstable against one.", "The values with spin–orbit coupling rest on a further run, with no atom moved. All the others leave it out. In our tests on six compounds, our DFT code and VASP differed by 0.01 eV per atom on average in the coupling's effect on the formation energy.", "The hull is built from a list of measured and predicted phases of these elements, in the same method. Most of those were relaxed by a learned potential and then loosely by DFT, which in a few left the potential's cell as it was.", "In our tests the cohesive energies of 22 transition metals missed by 0.4 eV per atom on average, and a compound carries its elements' errors in proportion.", "The states at the Fermi level are averaged over about 0.1 eV.", "A label such as Sr1 counts that element's sites, in the structure's order.", "The formation energy is relative to fcc Sr (ferromagnetic in r²SCAN, unlike the real metal; the moments lower that metal by about 8 meV per Sr atom), fcc Pt and α-Ga.", "Our list of phases has no other structure of this formula, so none was compared."], "structure": {"cell": {"a": 4.526, "b": 4.335, "c": 7.609}, "sites": [["Sr", "1a", 0, 0, 0], ["Sr", "1b", 0, 0.5, 0.4815], ["Pt", "1c", 0.5, 0, 0.3219], ["Ga", "1c", 0.5, 0, 0.6535], ["Ga", "1d", 0.5, 0.5, 0.1584], ["Ga", "1d", 0.5, 0.5, 0.819]], "relaxed_in": "r²SCAN", "before_relaxation": {"source": "a calculated one from the Alexandria database", "space_group": "Pmm2", "cell": {"a": 4.388, "b": 4.416, "c": 7.797}, "sites": [["Sr", "1a", 0, 0, 0], ["Sr", "1b", 0, 0.5, 0.4771], ["Pt", "1c", 0.5, 0, 0.3196], ["Ga", "1c", 0.5, 0, 0.6486], ["Ga", "1d", 0.5, 0.5, 0.1576], ["Ga", "1d", 0.5, 0.5, 0.8184]]}}, "values": {"formation_energy_eV_per_atom": -0.72, "energy_above_hull_meV_per_atom": 41, "cohesive_energy_eV_per_atom": 3.68, "band_gap_eV": 0.0, "states_at_fermi_level_per_eV_per_atom": 0.54, "unenhanced_sommerfeld_coefficient_mJ_per_K2_per_mol_of_atoms": 1.26, "density_g_per_cm3": 6.45, "volume_Å3_per_atom": 24.88, "magnetic_order": "none", "formation_energy_with_spin_orbit_eV_per_atom": -0.709, "band_gap_with_spin_orbit_eV": 0.0, "states_at_fermi_level_with_spin_orbit_per_eV_per_atom": 0.54, "dimensions_of_bonding": 3, "is_polar": true, "nearest_neighbours_Å": {"Pt–Ga": 2.5, "Ga–Ga": 2.51, "Sr–Pt": 3.33, "Sr–Ga": 3.34}, "neighbours": {"Sr1": "2 Pt at 3.33 Å and 10 Ga (4 at 3.36, 4 at 3.42 and 2 at 3.47 Å)", "Sr2": "8 Ga (2 at 3.34, 4 at 3.40 and 2 at 3.42 Å) and 4 Pt at 3.36 Å", "Pt": "3 Ga (2 at 2.50 and 1 at 2.52 Å) and 6 Sr (2 at 3.33 and 4 at 3.36 Å)", "Ga1": "2 Ga at 2.51 Å, 1 Pt at 2.52 Å and 6 Sr (4 at 3.40 and 2 at 3.47 Å)", "Ga2": "2 Pt at 2.50 Å, 1 Ga at 2.58 Å and 6 Sr (2 at 3.34 and 4 at 3.36 Å)", "Ga3": "3 Ga (2 at 2.51 and 1 at 2.58 Å) and 6 Sr at 3.42 Å"}, "lowest_mixture_of_other_formulas": [{"formula": "SrGa2", "space_group": "P6/mmm", "share_of_atoms": 0.5, "formation_energy_eV_per_atom": -0.602, "structure_is_from": "the Materials Project"}, {"formula": "SrPtGa", "space_group": "P2_13", "share_of_atoms": 0.5, "formation_energy_eV_per_atom": -0.92, "structure_is_from": "Alexandria"}], "energy_above_that_mixture_meV_per_atom": 41}, "notes_on_the_results": {"notes": ["The relaxed crystal is itself among the listed phases, one from Alexandria.", "No moments survive from a start with parallel spins. The first, coarse run had moments, which died in the relaxation."]}, "run_times": {"relaxation_and_ground_state": ["The learned potential PET-MAD, first guess at the structure, which DFT may not use (6 atoms): 11 s on 4 vCPUs (AMD EPYC).", "Our DFT code, r²SCAN single point, 4 runs (6 atoms): from 7 s (216 k-points, light settings) to 21 s (630 k-points) on 4 vCPUs (AMD EPYC), summing to 51 s.", "Our DFT code, r²SCAN relaxation (6 atoms, 240 k-points, spin-polarised, 6 steps): 11 s on 16 vCPUs (AMD EPYC).", "Our DFT code, r²SCAN single point with band energies (6 atoms, 300 k-points, bands at 254 k-points): 7 s on 16 vCPUs (AMD EPYC).", "Our DFT code, r²SCAN single point with density of states (6 atoms, 128 k-points, 1,024-point k-mesh for the density of states): 39 s on 4 vCPUs (AMD EPYC).", "Our DFT code, r²SCAN+SOC single point with density of states (6 atoms, 128 k-points, 1,024-point k-mesh for the density of states): 20 s on 16 vCPUs (AMD EPYC).", "Together these used 17 vCPU-minutes."]}}